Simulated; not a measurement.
{"formula": "Ca3Ir7B2", "space_group": "R-3m", "property": "plasma frequency and Fermi velocity", "method": {"name": "r²SCAN", "program": "The DFT code and BoltzTraP2 26.3.1", "known_error": "In our tests on 28 metals, its plasma frequencies missed the measured ones by 13% in the median and were mostly too high, most of all in the magnets Fe and FeSn, at 1.7 and 2.6 times the measured."}, "notes": ["BoltzTraP2 interpolated the bands from 819 irreducible k-points. The sums over the Fermi surface are at 300 K, without spin–orbit coupling. The plasma frequency is Drude's, unscreened. All electrons are taken to have one mean free path λ, which isn't calculated. Correlations that make electrons heavier are left out."], "values": {"plasma_frequency_eV": 2.37, "rms_fermi_velocity_1e5_m_per_s": 2.43, "resistivity_times_mean_free_path_1e-16_ohm_m2": 23.9, "lowest_plasma_frequency_eV": 2.22, "highest_plasma_frequency_eV": 2.45, "resistivity_times_mean_free_path_along_best_axis_1e-16_ohm_m2": 23.1, "resistivity_times_mean_free_path_along_worst_axis_1e-16_ohm_m2": 25.7}, "structure": {"cell": {"a": 5.396, "c": 22.361}, "sites": [["Ca", "3a", 0, 0, 0], ["Ca", "6c", 0, 0, 0.1413], ["Ir", "3b", 0, 0, 0.5], ["Ir", "18h", 0.1658, 0.8342, 0.264], ["B", "6c", 0, 0, 0.3362]], "relaxed_in": "r²SCAN", "starting_structure": "a calculated one from the Alexandria database"}, "ground_state": {"method": "r²SCAN", "program": "dft", "energy_above_hull_meV_per_atom": 71, "magnetic_order": "none"}, "notes_on_the_results": {"notes": ["The plasma frequency is 2.45 eV in the ab plane and 2.22 along c, with a root mean square of 2.37. On their own k-mesh, these sums have 0.57 states per eV and atom at the Fermi level.", "The resistivity times λ is 23.1 × 10⁻¹⁶ Ω m² in the ab plane and 25.7 along c, with a harmonic mean of 23.9."]}, "run_times": {"this_property": ["r²SCAN single point with band energies (12 atoms, 256 k-points, bands at 58 k-points): 16 s on 4 vCPUs (Intel Xeon).", "r²SCAN single point with band energies, 6 runs (12 atoms, 256 k-points): from 10 s (bands at 132 k-points) to 22 s (bands at 819 k-points) on 16 vCPUs (AMD EPYC), summing to 1.7 min.", "BoltzTraP2, band interpolation and Boltzmann transport, 4 runs (12 atoms): from 4 s (9 bands, 58 irreducible k-points) to 7 s (10 bands, 819 irreducible k-points) on 4 vCPUs (AMD EPYC), summing to 21 s.", "Together these used 30 vCPU-minutes."]}}